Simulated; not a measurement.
{"formula": "SrNi2As2", "space_group": "P4/nmm", "property": "plasma frequency and Fermi velocity", "method": {"name": "r²SCAN", "program": "The DFT code and BoltzTraP2 26.3.1", "known_error": "In our tests on 28 metals, its plasma frequencies missed the measured ones by 13% in the median and were mostly too high, most of all in the magnets Fe and FeSn, at 1.7 and 2.6 times the measured."}, "notes": ["BoltzTraP2 interpolated the bands from 1904 irreducible k-points. The sums over the Fermi surface are at 300 K, without spin–orbit coupling. The plasma frequency is Drude's, unscreened. All electrons are taken to have one mean free path λ, which isn't calculated. Correlations that make electrons heavier are left out."], "caution": "The crystal's structure or ground state is in some doubt; see the notes after the results.", "structure": {"origin_choice": 2, "cell": {"a": 4.228, "c": 9.621}, "sites": [["Sr", "2c", 0.25, 0.25, 0.2489], ["Ni", "2a", 0.75, 0.25, 0], ["Ni", "2c", 0.25, 0.25, 0.6167], ["As", "2b", 0.75, 0.25, 0.5], ["As", "2c", 0.25, 0.25, 0.8735]], "relaxed_in": "r²SCAN", "starting_structure": "a calculated one from the Alexandria database"}, "values": {"plasma_frequency_eV": 3.79, "rms_fermi_velocity_1e5_m_per_s": 3.77, "resistivity_times_mean_free_path_1e-16_ohm_m2": 14.7, "lowest_plasma_frequency_eV": 2.43, "highest_plasma_frequency_eV": 4.31, "resistivity_times_mean_free_path_along_best_axis_1e-16_ohm_m2": 11.4, "resistivity_times_mean_free_path_along_worst_axis_1e-16_ohm_m2": 33.7}, "ground_state": {"method": "r²SCAN", "program": "dft", "energy_above_hull_meV_per_atom": 27, "magnetic_order": "none"}, "notes_on_the_results": {"notes": ["The plasma frequency is 4.31 eV in the ab plane and 2.43 along c, with a root mean square of 3.79. On their own k-mesh, these sums have 0.66 states per eV and atom at the Fermi level.", "The resistivity times λ is 11.4 × 10⁻¹⁶ Ω m² in the ab plane and 33.7 along c, with a harmonic mean of 14.7.", "The remaining notes are on the crystal's structure and ground state.", "The crystal lies 27 meV per atom above another structure of this formula, one from the Materials Project in space group I4/mmm."]}, "run_times": {"this_property": ["r²SCAN single point with band energies (10 atoms, 256 k-points, bands at 56 k-points): 31 s on 4 vCPUs (Intel Xeon).", "r²SCAN single point with band energies, 9 runs (10 atoms, 256 k-points): from 13 s (bands at 126 k-points) to 50 s (bands at 952 k-points) on 16 vCPUs (Intel Xeon), summing to 4.8 min.", "BoltzTraP2, band interpolation and Boltzmann transport, 5 runs (10 atoms, 6 bands): from 4 s (56 irreducible k-points) to 25 s (1,904 irreducible k-points) on 4 vCPUs (Intel Xeon), summing to 47 s.", "Together these used 82 vCPU-minutes."]}}